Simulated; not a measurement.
{"series": "MoF2* → MoF* + F*, on the clean faces of conductors", "what_changes": "the face", "about": "These values are gathered from the members' own records, and the series may have further members that aren't given here. A pair of members is compared in the methods that have both. The methods disagree on it if two put it in opposite orders, each by more than any stated margin, and it's otherwise too close to tell if one is within that margin. Signs are counted likewise. A percentage is null where the mean size is within the margin. Agreement between methods doesn't show that they're right.", "quantities": [{"quantity": "the reaction's energy, in eV", "methods_and_checks": ["Plane-wave PAW DFT. rev-vdW-DF2 made the structures and vibrations, from starts that learned potentials proposed, and r²SCAN+rVV10, optB88-vdW and RPBE are single points on those structures. optB88-vdW is close kin to rev-vdW-DF2, so their agreement shows little, and RPBE has no dispersion, so it binds large fragments too weakly. A star marks what is adsorbed. Each fragment is alone in its cell on a clean face, where a film that grows is crowded and rough. Energies are electronic, with no zero-point energy unless they say so. Against 9 binding energies of H, O and small molecules on Ru, Rh and Ir, derived from measurements, the mean absolute error was 0.33 eV (29% of the mean size) in rev-vdW-DF2, 0.49 (43%) in r²SCAN+rVV10, 0.33 (29%) in optB88-vdW and 0.29 (25%) in RPBE. In rev-vdW-DF2, all of them were too strong. RPBE's error is mostly that of NH₃ and two alkanes, which it binds too weakly or not at all. In rev-vdW-DF2, 7 differences between them of over 0.2 eV (0.61 on average) were 25% off, and 100% had the right sign. So rev-vdW-DF2 missed our pass mark (0.2 eV and 25%, with differences under 50% off and 85% right in sign). Trends between faces are barely tested. No measured case had a halogen, a precursor or a large ligand, or was on Mo or a compound. In all 26 whole reactions that were checked against tabulated enthalpies (of metal halides, carbonyls and RuO₄), all four methods put the way from the gaseous precursor to the film too far uphill, by a mean 1.6 to 1.9 eV a molecule (47% to 57% of the mean size). Their spread doesn't show this error, and how it's shared among the steps is unknown."], "members": [{"member": "Mo(110)", "rev-vdW-DF2": 0.3, "r²SCAN+rVV10": 0.25, "optB88-vdW": 0.3, "RPBE": 0.15}, {"member": "Mo(111)", "rev-vdW-DF2": 0.12, "r²SCAN+rVV10": 0.23, "optB88-vdW": 0.1, "RPBE": 0.02}, {"member": "Mo(321)", "rev-vdW-DF2": -0.66, "r²SCAN+rVV10": -0.66, "optB88-vdW": -0.65, "RPBE": -0.87}, {"member": "Mo₃Si(110)", "rev-vdW-DF2": -0.5, "r²SCAN+rVV10": -0.52, "optB88-vdW": -0.49, "RPBE": -0.54}, {"member": "Mo₅Si₃(110)", "rev-vdW-DF2": -0.46, "r²SCAN+rVV10": -0.46, "optB88-vdW": -0.43, "RPBE": -0.61}, {"member": "hexagonal MoSi₂(10-11)", "rev-vdW-DF2": -0.53, "r²SCAN+rVV10": -0.67, "optB88-vdW": -0.52, "RPBE": -0.66}, {"member": "tetragonal MoSi₂(110)", "rev-vdW-DF2": 0.3, "r²SCAN+rVV10": 0.55, "optB88-vdW": 0.28, "RPBE": 0.07}, {"member": "tetragonal MoSi₂(112)", "note": "MoF2* moves distant atoms of the slab by up to 0.54 Å, so its energy may include a change of the face itself.", "rev-vdW-DF2": -2.16, "r²SCAN+rVV10": -2.35, "optB88-vdW": -2.0, "RPBE": -2.42}, {"member": "β-Mo₂N(001)", "rev-vdW-DF2": 0.26, "r²SCAN+rVV10": 0.34, "optB88-vdW": 0.31, "RPBE": 0.02}], "agreement": {"margin": 0.05, "all methods but RPBE": {"on_each_member's_sign": {"agree": 9, "disagree": 0}, "on_each_pair's_order": {"agree": 29, "disagree": 0, "too_close_to_tell": 7}}, "all methods": {"on_each_member's_sign": {"agree": 7, "disagree": 0, "too_close_to_tell": 2}, "on_each_pair's_order": {"agree": 26, "disagree": 3, "too_close_to_tell": 7}}, "r²SCAN+rVV10 against rev-vdW-DF2": {"on_each_member's_sign": {"agree": 9, "disagree": 0}, "on_each_pair's_order": {"agree": 29, "disagree": 0, "too_close_to_tell": 7}, "mean_difference": 0.00444, "mean_absolute_difference_as_percent_of_the_mean_size": 15.9, "mean_absolute_difference_in_changes_between_members_as_percent_of_their_mean_size": 18.7}, "optB88-vdW against rev-vdW-DF2": {"on_each_member's_sign": {"agree": 9, "disagree": 0}, "on_each_pair's_order": {"agree": 31, "disagree": 0, "too_close_to_tell": 5}, "mean_difference": 0.0256, "mean_absolute_difference_as_percent_of_the_mean_size": 5.9, "mean_absolute_difference_in_changes_between_members_as_percent_of_their_mean_size": 6.6}, "RPBE against rev-vdW-DF2": {"on_each_member's_sign": {"agree": 7, "disagree": 0, "too_close_to_tell": 2}, "on_each_pair's_order": {"agree": 28, "disagree": 0, "too_close_to_tell": 8}, "mean_difference": -0.168, "mean_absolute_difference_as_percent_of_the_mean_size": 28.5, "mean_absolute_difference_in_changes_between_members_as_percent_of_their_mean_size": 10.5}}}, {"quantity": "the barrier, as the rise from the reactants to the highest of them, the top and the products, in eV", "methods_and_checks": ["Plane-wave PAW DFT. rev-vdW-DF2 made the structures and vibrations, from starts that learned potentials proposed, and r²SCAN+rVV10, optB88-vdW and RPBE are single points on those structures. optB88-vdW is close kin to rev-vdW-DF2, so their agreement shows little, and RPBE has no dispersion, so it binds large fragments too weakly. A star marks what is adsorbed. Each fragment is alone in its cell on a clean face, where a film that grows is crowded and rough. Energies are electronic, with no zero-point energy unless they say so. Against 15 barriers of small molecules on Ru, Rh, Ir and NiAl, derived from measurements (three are those of functionals that match molecular beams, one of them RPBE), the mean absolute error was 0.41 eV (46% of the mean size) in rev-vdW-DF2, 0.50 (55%) in r²SCAN+rVV10, 0.35 (39%) in optB88-vdW and 0.16 (18%) in RPBE. On average rev-vdW-DF2 put the 7 from the gas 0.56 eV (77%) too low, the 5 splittings on the surface 0.29 eV (31%) too low and the 3 recombinations 0.28 eV (22%) too high. In rev-vdW-DF2, 29 differences between them of over 0.2 eV (0.87 on average) were 58% off, and 86% had the right sign. So rev-vdW-DF2 missed our pass mark (0.2 eV and 25%, with differences under 50% off and 85% right in sign). RPBE met it. Trends between faces are barely tested. No measured case had a halogen, a precursor or a large ligand, or was on Mo or a silicide. In all 26 whole reactions that were checked against tabulated enthalpies (of metal halides, carbonyls and RuO₄), all four methods put the way from the gaseous precursor to the film too far uphill, by a mean 1.6 to 1.9 eV a molecule (47% to 57% of the mean size). Their spread doesn't show this error, and how it's shared among the steps is unknown."]}]}